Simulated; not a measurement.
{"formula": "GaS2", "space_group": "P-1", "property": "surface energy and band edges", "of": {"face": "(1 0 -1)", "termination": "S, with Ga at 0.65 Å beneath it as cut"}, "method": {"name": "r²SCAN+rVV10 on a slab, with HSE06 for the band edges that are marked so", "program": "dft", "known_error": "In our tests on ten faces, ionisation energies were on average 0.4 eV off in HSE06 and 0.8 in r²SCAN, and up to 1.1 and 1.7 too low (MgO), and seven faces' affinities 0.3 and 0.4 eV off on average, and up to 0.9 and 1.2; the surface energy is untested."}, "notes": ["Layers, chains or molecules can stay where the learned potential left them, with forces under the limit, so the outer atoms' moves are unsure.", "The cut breaks 5.2 Ga–S (2.33 Å) bonds per nm², for the two new faces together.", "The slab is bare and stoichiometric. A learned potential (PET-OMat) chose its cut and starting positions, from which r²SCAN+rVV10 relaxed it, with its middle held. A reconstruction may have been missed.", "The remaining notes are on the crystal's structure and ground state.", "The gap in r²SCAN+rVV10 is typically 20 to 30% too narrow, by our tests."], "values": {"surface_energy_J_per_m2": 0.42, "ionisation_energy_eV": 5.97, "electron_affinity_eV": 4.57, "ionisation_energy_hse06_eV": 6.47, "electron_affinity_hse06_eV": 4.3, "gap_at_face_eV": 1.4, "tensile_surface_stress_averaged_over_directions_N_per_m": 0.1, "outer_atoms_move_out_from_slab_middle_A": {"S": -0.06}}, "structure": {"cell": {"a": 3.68, "b": 5.008, "c": 7.489, "alpha": 101.25, "beta": 96.86, "gamma": 96.01}, "sites": [["Ga", "2i", 0.21, 0.4938, 0.3301], ["S", "2i", 0.1502, 0.6793, 0.0863], ["S", "2i", 0.3166, 0.775, 0.6267]], "relaxed_in": "r²SCAN+rVV10", "starting_structure": "a calculated one from the Alexandria database", "slab": {"atoms": 42, "thickness_A": 24.1, "surface_cell": {"a": 5.01, "b": 7.94, "gamma": 103.4}}}, "ground_state": {"method": "r²SCAN+rVV10", "program": "dft", "energy_above_hull_meV_per_atom": 118, "magnetic_order": "none"}, "run_times": {"this_property": ["The learned potential PET-OMat, first guess at the structure, which DFT may not use (6 atoms): 9 s on 4 vCPUs (Intel Xeon).", "The learned potential PET-OMat, screening and relaxations of candidate slabs, 3 runs (at most 128 atoms): from 40 s (1 face) to 3.9 min (14 faces) on 16 vCPUs (AMD EPYC), summing to 5.3 min.", "r²SCAN+rVV10 relaxation in a fixed cell (18 atoms, 15 k-points, cell with vacuum, 6 steps): 25 s on 4 vCPUs (Intel Xeon 6975P-C).", "r²SCAN+rVV10 relaxation in a fixed cell, 5 runs (cell with vacuum): from 15 s (30 atoms, 15 k-points, 2 steps) to 36 s (30 atoms, 12 k-points, 10 steps) on 16 vCPUs (AMD EPYC), summing to 2.3 min.", "r²SCAN+rVV10 single point, 6 runs: from 6 s (6 atoms, 90 k-points) to 18 s (30 atoms, 4 k-points, cell with vacuum) on 4 vCPUs, summing to 62 s.", "r²SCAN+rVV10 single point, 6 runs (cell with vacuum): from 8 s (30 atoms, 6 k-points) to 17 s (42 atoms, 12 k-points) on 16 vCPUs (AMD EPYC), summing to 80 s.", "r²SCAN+rVV10 single point with band energies, 3 runs (cell with vacuum): from 28 s (30 atoms, 18 k-points, bands at 35 k-points) to 36 s (42 atoms, 12 k-points, bands at 20 k-points) on 16 vCPUs (AMD EPYC), summing to 99 s.", "r²SCAN+rVV10 single point with band energies, 2 runs (6 atoms, bands at 1 k-point): 6 s (72 k-points) and 9 s (144 k-points) on 4 vCPUs (AMD EPYC).", "HSE06 single point with band energies (6 atoms, 144 k-points, bands at 3 k-points): 13 s on 16 vCPUs (AMD EPYC).", "HSE06 single point, 3 runs (cell with vacuum): from 29 s (18 atoms, 8 k-points) to 43 s (30 atoms, 6 k-points) on 16 vCPUs (AMD EPYC), summing to 1.7 min.", "Together these used 3.5 vCPU-hours.", "These runs were for 3 cuts of its faces together."]}}